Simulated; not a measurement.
{"formula": "SrAs2Se4", "space_group": "P1", "property": "refractive index and optical absorption", "method": {"name": "r²SCAN+rVV10 by independent particles, moved to HSE06's gap, without excitons, local fields, phonons or spin–orbit coupling", "program": "dft", "known_error": "In our tests on 54 crystals with direct gaps over 1.2 eV, it missed the refractive index measured below the gap by 3% on average, while Abbe numbers were about a quarter too high, and absorption near the edge was often only half the measured."}, "notes": ["The onsets share the error of HSE06's gap. In our tests on 150 semiconductors to which it gave 1 to 4 eV, HSE06 missed the measured gap by 0.3 eV on average, and was up to about 1 eV too narrow in ionic ones.", "Coordinates of k are in the reciprocal axes of the conventional cell."], "caution": "Some of these results are doubtful; see the notes after them.", "values": {"refractive_index_at_long_wavelengths": 2.89, "electronic_permittivity": 8.36, "refractive_index_at_589_nm": 3.51, "refractive_index_at_589_nm_by_polarisation": {"at 28° from c": 2.98, "at 45° from b": 3.67, "at 52° from b": 3.84}, "birefringence_at_long_wavelengths": 0.509, "birefringence_at_589_nm": 0.867, "abbe_number": null, "onset_of_direct_absorption_at_1_per_μm_eV": 1.7, "onset_above_band_gap_eV": 0.2, "onset_of_direct_absorption_at_10_per_μm_eV": 2.28, "direct_absorption_at_589_nm_per_μm": 7.1, "efficiency_of_an_ideal_solar_cell_0.5_μm_thick_by_direct_absorption_percent": 24.5}, "structure": {"cell": {"a": 5.863, "b": 6.089, "c": 6.121, "alpha": 104.9, "beta": 90.38, "gamma": 108.14}, "sites": [["Sr", "1a", 0, 0, 0], ["As", "1a", 0.41, 0.8552, 0.4357], ["As", "1a", 0.7546, 0.4129, 0.2772], ["Se", "1a", -0.0083, 0.8576, 0.4705], ["Se", "1a", 0.3535, 0.4349, 0.3967], ["Se", "1a", 0.4632, 0.8897, 0.0637], ["Se", "1a", 0.8084, 0.4212, 0.905]], "relaxed_in": "r²SCAN+rVV10", "starting_structure": "a calculated one from the Alexandria database"}, "ground_state": {"method": "r²SCAN+rVV10", "program": "dft", "energy_above_hull_meV_per_atom": 72, "magnetic_order": "none"}, "notes_on_the_results": {"notes": ["Every transition is moved up by 0.43 eV, which makes the least direct gap 1.68 eV, as in HSE06. The band gap in HSE06 is 1.50 eV, and without phonons nothing is absorbed between the two.", "The transition across r²SCAN+rVV10's least direct gap, at a point near k = (0.4, −0.16, 0.46), is weak: its Kane energy 2|p|²/m is 0.80 eV, as a mean over polarisations. The first transition at that point whose mean Kane energy is 1 eV or more lies 0.74 eV higher.", "Some polarisation reaches 1 per μm at 1.68 eV, and at 2.01 eV all of them do, a spread of 0.33 eV. The first polarisation lies nearly perpendicular to the bc plane and the last at 12° from c, 84° apart.", "Up to 9 eV, the mean ε₂, smoothed by 0.1 eV, has peaks of 9.2 at 3.6 eV and 7.2 at 6.7 eV.", "Light of 589 nm lies above the direct gap, so the index there is the real part of a complex one, which we haven't tested and which can change fast with the wavelength. The mean index rises by 0.3662 from 656 to 486 nm, for an Abbe number of 6.9, which doesn't count, since the crystal absorbs at or near those wavelengths.", "Sunlight (AM1.5G) offers 28.9 mA/cm² above the band gap of 1.50 eV, of which a film 500 nm thick on a mirror, with no reflection at its front, absorbs 22.2 by direct transitions. With only the radiative loss of a perfect absorber with that gap, a film's efficiency would be 24.5%.", "Spin–orbit coupling, which is left out, narrows the band gap by 0.05 eV, and may move the onsets by as much.", "The remaining notes are on the crystal's structure and ground state.", "At its size, the gap in r²SCAN+rVV10 is typically 20 to 40% too narrow, by our tests, and can be under half the real one."]}, "run_times": {"this_property": ["HSE06 single point with band energies (7 atoms, 100 k-points, bands at 11 k-points): 54 s on 16 vCPUs (AMD EPYC).", "r²SCAN+rVV10 single point with independent-particle optics, 2 runs (7 atoms, 96 k-points): 45 s (1 k-point for the optics, 17 empty bands) and 15 min (41 empty bands, k·p interpolation between the k-points) on 4 vCPUs (AMD EPYC).", "Together these used 78 vCPU-minutes."]}}